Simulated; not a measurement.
{"formula": "Ti2Cr", "space_group": "I4/mmm", "property": "optical response and colour of a metal", "method": {"name": "r²SCAN", "program": "dft", "known_error": "In our tests on 21 metals, its reflectance near 633 nm missed the measured one by 4 percentage points in the median, but by 19 to 28 in copper, TiN and AuAl₂, and in an earlier test by 38 in VN."}, "notes": ["The spectrum is that of independent particles, without local fields or spin–orbit coupling. The free electrons' damping isn't calculated, but taken as 0.1 eV. The transitions between bands are smeared by 0.1 eV, and their lifetimes, which would smooth peaks and dips, are left out.", "A reflectance is a flat surface's at normal incidence, and the colour is that of its mirror reflection in daylight. They and ε are means over polarisations. The film is free-standing and has that mean ε, and the sunlight is AM1.5G. The sphere is far smaller than the wavelength, and a value for a range is a mean over photon energy. The dip is the lowest clear local minimum from 390 to 750 nm, and its place is only rough.", "These are the figures of the magnetic order that is given, and can change much with that order. The plasma energy and colour can be far off if the moments are false. Its magnetic order, with its orbitals, has less symmetry than the structure, and so adds to any difference between polarisations. Domains, or warmth, would average that part out.", "The lowest plasmon is taken as the first energy at which ε₁ rises through zero with an ε₂ under 2, or under 5 if that zero is sharp. The strongest peak of energy loss can lie far higher. Over 8 eV ε₁ often grazes zero, so the plasmon can be many eV wide, and another zero could have counted. Its energy hasn't been tested against measurement.", "The remaining notes are on the crystal's structure and ground state.", "r²SCAN puts the magnetic metals Cr, Fe and Co too low in energy beside many of their compounds, so one that has been made can seem unstable, most of all where that element is among its competing phases.", "r²SCAN can give a metal moments that are too large, or that the real one lacks, and can choose the wrong order.", "r²SCAN's large moments on Cr made several metals' volumes over 5% too large in our tests."], "caution": "The crystal's structure or ground state is in some doubt; see the notes after the results.", "structure": {"cell": {"a": 3.16, "c": 9.866}, "sites": [["Ti", "4e", 0, 0, 0.3339], ["Cr", "2a", 0, 0, 0]], "relaxed_in": "r²SCAN", "starting_structure": "a calculated one from the Open Quantum Materials Database"}, "values": {"unscreened_plasma_energy_of_free_electrons_eV": 2.95, "polarisation_of_plasmon_and_onset": "across c", "lowest_plasmon_eV": 8.66, "interband_onset_eV": null, "reflectance_percent": {"450 nm": 47, "550 nm": 54, "633 nm": 55, "650 nm": 54}, "permittivity_at_633_nm": {"ε1": 3.9, "ε2": 24}, "dip_in_reflectance": {"wavelength_nm": 460, "reflectance_percent": 47}, "interband_ε2": {"0.5 eV": 35, "0.75 eV": 33, "1 eV": 33, "1.25 eV": 31, "1.5 eV": 27, "2 eV": 24, "3 eV": 17, "5 eV": 7.5}, "colour_CIELAB": {"L*": 78, "a*": -1, "b*": 6, "C*": 6}, "sunlight_absorbed_by_an_opaque_piece_percent": 45, "daylight_through_a_10_nm_film_percent": 21, "width_of_hyperbolic_range_eV": null, "absorption_of_a_small_sphere_in_water_um2_per_um3": {"400 to 700 nm": 13, "700 to 1350 nm": 4.2}, "mean_interband_ε2_from_800_to_2500_nm": 32}, "ground_state": {"method": "r²SCAN", "program": "dft", "energy_above_hull_meV_per_atom": 64, "magnetic_order": "antiferromagnetic"}, "notes_on_the_results": {"notes": ["The free electrons' plasma energy is 2.95 eV (3.1 across c and 2.5 along c). The plasmon is given for light polarised across c, where the crystal conducts best. That polarisation's ε₁ first rises through zero at 0.47 eV, but with an ε₂ of 48 that is too damped to count as a plasmon. The lowest zero that is sharp, or has little loss, is the plasmon at 8.66 eV.", "For light polarised across c, the ε₂ of the transitions between bands is already over 1 at 0.3 eV, the lowest energy that is looked at, so no onset is given. A clear window, in which it stays under 1 just above the plasmon, is looked for only where the plasmon lies under 5 eV.", "At 633 nm, by axis, ε is 2.8 + 26i across c and 6.1 + 21i along c. Depending on the polarisation, the reflectance runs from 51 to 57%, a contrast of 6 points.", "The absorption of a small sphere of it in water has no strong, clear peak between 0.5 and 5 eV, but rises to 64 μm² per μm³ by 5 eV. The sphere's plasmon needs ε₁ near −3.5 and a small ε₂.", "From 1.96 eV to 2.36 eV, ε₁ is negative for one polarisation and positive for another, and that is the widest of several such stretches. But to count as hyperbolic it has to be larger in size than ε₂ in both, and no such range is 0.05 eV wide. Within that stretch it comes nearest at 2.20 eV, where ε is −0.94 + 21i across c and 5.0 + 24i along c.", "The order of its spins splits polarisations that the structure makes alike, so its contrast between polarisations and any hyperbolic range may owe something to that order, and aren't given as values.", "The remaining notes are on the crystal's structure and ground state.", "In its magnetic order, a distortion strains the crystal by up to 0.9%, which is averaged out in the structure that is given."]}, "run_times": {"this_property": ["r²SCAN single point with independent-particle optics (6 atoms, 900 k-points, 450-point k-mesh for the optics, 100 bands, k·p interpolation between the k-points, spin-polarised): 3.1 min on 4 vCPUs (Intel Xeon)."]}}